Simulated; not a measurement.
{"formula": "Cu6Zn2Ga", "space_group": "C2/m", "property": "orbital make-up of the electronic states", "method": {"name": "r²SCAN, with Löwdin's projections of the states", "program": "our DFT code", "known_error": "In our tests on 61 crystals, our DFT code and VASP agreed within 0.05 eV on a centre and 1 point on a share nine times in ten, but another choice of orbitals often changes a share by 10 to 60% of itself, and typically moves a centre by 0.1 eV, or by 0.3 for an early metal's d and 0.7 for a metal's p."}, "notes": ["Our DFT code projects the states on free atoms' orbitals, made orthogonal by Löwdin's method, and our own script averages over energy, so counts and shares are approximate.", "A shell's centre is the mean energy of the middle 80% of its filled states, over all its element's atoms, and its marks are the means around their 10% and 90% points. Its count includes its share of the bonds, so a formally empty shell has one too.", "In our tests against measurement (in arXiv:1505.05245 and arXiv:2007.11150), r²SCAN put the d states of Zn and Cd 1.6 to 3.2 eV too high.", "Energies are from the Fermi level, and states are counted down to −12 eV, or −17 for Zn 3d, Ga 4s and Ga 4p. A shell may have gaps between its marks, so its centre is a mean and needn't be a level. Weight in a distant band can pull a mark far out, and the centre too.", "Densities of states are of both spins, and are converged to about 5%, except beside narrow peaks and in dips. Those at the Fermi level are averaged over about 0.1 eV, so beside a steep edge they take in its tail."], "caution": "Some of these results are doubtful; see the notes after them.", "structure": {"cell": {"a": 7.947, "b": 3.754, "c": 7.681, "beta": 105.92}, "sites": [["Cu", "4i", 0.002, 0, 0.3362], ["Cu", "4i", 0.3339, 0, 0.1113], ["Cu", "4i", 0.3368, 0, 0.4451], ["Zn", "4i", 0.3265, 0, 0.7652], ["Ga", "2a", 0, 0, 0]], "relaxed_in": "r²SCAN", "starting_structure": "a calculated one from the Alexandria database"}, "values": {"filled_shells": {"Cu 3d": {"electrons_per_atom": 9.8, "centre_eV": -3.32, "lower_mark_eV": -4.6, "upper_mark_eV": -2.2}, "Zn 3d": {"electrons_per_atom": 10.0, "centre_eV": -7.84, "lower_mark_eV": -8.0, "upper_mark_eV": -7.2}, "Ga 4s": {"electrons_per_atom": 1.4, "centre_eV": -7.22, "lower_mark_eV": -10.4, "upper_mark_eV": -1.6}, "Ga 4p": {"electrons_per_atom": 3.2, "centre_eV": -4.13, "lower_mark_eV": -8.2, "upper_mark_eV": -0.7}}, "states_at_the_fermi_level_per_eV_per_atom": 0.26, "mean_states_per_eV_per_atom_in_ranges_from_the_fermi_level": {"−1.5 to 0 eV": 0.32, "−0.3 to 0 eV": 0.28, "0 to 0.3 eV": 0.27, "0 to 1.5 eV": 0.23}, "shares_at_the_fermi_level_percent": {"Cu 3d": 22, "Ga 4p": 20, "Ga 4s": 3, "Zn 3d": 1, "the rest": 54}, "states_at_the_fermi_level_per_eV_per_atom_of_its_element": {"Cu 3d": 0.087, "Zn 3d": 0.009, "Ga 4s": 0.076, "Ga 4p": 0.47}}, "ground_state": {"method": "r²SCAN", "program": "our DFT code", "energy_above_hull_meV_per_atom": 29, "magnetic_order": "none"}, "notes_on_the_results": {"notes": ["Within 1.5 eV of the Fermi level the density of states, per eV and atom and averaged over about 0.1 eV, is highest (0.45) at the lower end of that range. Within 1.5 eV of the Fermi level it is lowest (0.21) at +1.20 eV.", "The rest of the states lies in shells that aren't named, such as most elements' outer s, or in no orbital, as between the atoms. At the Fermi level it is so large that the named shells are a poor description. Most metals' empty p shells aren't projected on, so their neighbours' counts and shares take in part of that weight."]}, "run_times": {"this_property": ["Our DFT code, r²SCAN single point with density of states (9 atoms, 605 k-points, 3,249-point k-mesh for the density of states): 53 s on 16 vCPUs (AMD EPYC)."]}}